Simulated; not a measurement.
{"property": "binding energies and charge levels of a defect pair", "host": "wurtzite GaN", "formula": "GaN", "space_group": "P6_3mc", "defect": "Sn on a site of Ga next to Sn on a site of Ga", "symbol": "Sn_Ga–Sn_Ga", "method": "The defects' values and the gaps are calculated by DFT, and not measured. The main ones are the hybrid HSE06's, with r²SCAN's beside them where those were obtained. The program is the DFT code, a plane-wave PAW code, at 420 eV, with one mean-value k-point in each supercell. In every functional the cell is held at r²SCAN's lattice, and the host's sites and the distances between them are r²SCAN's. At each charge r²SCAN relaxed many starts in the small cell (sites, bonds made or broken, spins and random moves), and the best of those in the main cell. HSE06 then relaxed the best few at the charges that might be stable, with further starts where a carrier might settle on one atom. Charged cells have Kumagai and Oba's correction (Phys. Rev. B 89, 195205), by our own code, with the static permittivity. Band edges are the perfect crystal's in the same functional, a hybrid's from a coarse mesh plus r²SCAN's change to a fine one, and they aren't shifted to the measured gap. As a check of the size, r²SCAN's lowest structures were relaxed again in the large cell. There is no spin–orbit coupling, dispersion term or vibrational energy. Each run's spin is collinear and fixed. Open shells with no net spin were tried only on dangling bonds in a covalent crystal, or where some moments had turned over by themselves. Holes on separate anions were mostly tried only with parallel spins, so their net spin is undecided.", "known_error": "Against 60 measured levels of pairs, most of them in Si and none a deep one in an oxide, this method's HSE06 missed by 0.09 eV on average and by at most 0.42, so close levels or spins may be in the wrong order, and 14 of the 60 came out metastable or at or beyond a band's edge. Against 18 measured binding energies HSE06 missed by 0.21 eV on average and by at most 0.74, nearly always binding too strongly. Other functionals' values weren't checked against measurements. Levels in wide-gap oxides and nitrides are probably less sure, since they move with the share of exact exchange. The large cell moved about 95% of r²SCAN's levels and bindings by 0.09 eV or less, though it tends to move a layered host's further. Searching 61 defects again, with three times the random moves, found a lower state in HSE06 for 5 of them, by 0.2 to 0.5 eV, and at 7 of 183 stable charges.", "definitions": "The two parts are nearest neighbours of their kinds of site, and an interstitial lies beside its partner or on an atom beside it. A binding energy is the separate parts' energy less the pair's, so it's positive where they attract. At a fixed charge the parts share it in the cheapest way that their counted states allow, which may leave a hole (h⁺) or an electron (e⁻) to the crystal. At a given Fermi level each has its own stable charge, and electrons come and go at that level. A neutral defect is the lowest of its neutral state and its charged ones with their carriers given to the crystal, at the band's edge or self-trapped. Each charge has the lowest sites, shape and spin that were found for it, so a level may join states on unlike sites. Levels are thermodynamic. Stable charges, structures and unlabelled values are HSE06's. A level at or just beyond an edge is of a localised state, and may lie inside the real gap, above all where HSE06's is too narrow. Another functional's values are for the same charges, from its own valence band, and may lie outside its own gap. They're left out where no such state was obtained in it, or its lowest isn't counted. A state isn't counted if a carrier has over 30% of its weight spread on the far half of the atoms, so shallow, hydrogen-like levels are missing, and such a donor or acceptor shows as charged across the gap. Nor is one in which the host breaks down at an extreme charge, by joining its anions with more holes than the parts bring or by further atoms leaving their sites, though most that have a milder charge's shape do count, as do most pairs with v_O at +2. Such states weren't searched in full. A state's energy is its cell's less the perfect cell's, with its electrons exchanged at the valence band's top and no reservoir for its atoms. Its nearest atoms are in Å from its middle. An atom's moment is the spin in its share of the cell, which can be a neighbour's dangling bond's. A small v is a vacancy.", "notes_with_values_in_HSE06_unless_they_name_another_method": [], "band_gap_eV": {"HSE06": 3.2, "r2SCAN": 2.35}, "binding_energies": {"at_fixed_charge": [{"reaction": "Sn_Ga(+1) + Sn_Ga(+1) → Sn_Ga–Sn_Ga(+2)", "binding_eV": {"HSE06": -0.5, "r2SCAN": -0.5, "r2SCAN_in_the_large_cell": -0.48}}, {"reaction": "Sn_Ga(+1) + Sn_Ga(+1) + e⁻ → Sn_Ga–Sn_Ga(+1)", "binding_eV": {"HSE06": -0.37}}], "by_fermi_level_in_HSE06": [{"fermi_level": "the valence band's top", "reaction": "Sn_Ga(+1) + Sn_Ga(+1) → Sn_Ga–Sn_Ga(+2)", "binding_eV": {"HSE06": -0.5}}, {"fermi_level": "mid-gap", "reaction": "Sn_Ga(+1) + Sn_Ga(+1) → Sn_Ga–Sn_Ga(+2)", "binding_eV": {"HSE06": -0.5}}, {"fermi_level": "the conduction band's bottom", "reaction": "Sn_Ga(+1) + Sn_Ga(+1) + e⁻ → Sn_Ga–Sn_Ga(+1)", "binding_eV": {"HSE06": -0.37}}], "between_neutral_defects_in_HSE06": {"binding_eV": {"HSE06": -0.36}, "with_their_carriers_in_the_crystal": ["Sn_Ga(+1)"]}, "further_apart_in_r2SCAN": {"charge": 2, "about": "Some pairings beyond nearest neighbours, on the nearest pair's kinds of site, each relaxed once at its spin, with no search. A negative energy means that it's bound more strongly.", "pairings": [{"sites_apart_Å": 4.5, "energy_above_the_nearest_pair_eV": {"r2SCAN": -0.19}}, {"sites_apart_Å": 4.5, "energy_above_the_nearest_pair_eV": {"r2SCAN": -0.18}}]}}, "stable_charges_in_HSE06": [2, 1], "charge_transition_levels": [{"transition": "(+2/+1)", "above_valence_band_eV": {"HSE06": 3.06, "r2SCAN": 2.39, "r2SCAN_in_the_large_cell": 2.32}, "below_conduction_band_in_HSE06_eV": 0.13}], "levels_at_or_just_beyond_an_edge_in_HSE06": [{"transition": "(+1/0)", "above_valence_band_eV": {"HSE06": 3.19, "r2SCAN": 2.58, "r2SCAN_in_the_large_cell": 2.62}, "below_conduction_band_in_HSE06_eV": 0.01}], "parts_alone": {"Sn_Ga": {"stable_charges_in_HSE06": [1], "charge_transition_levels": []}}, "states": [{"method": "HSE06", "charge": 2, "stable_for_fermi_levels_eV": [0.0, 3.06], "net_spin_μB": 0, "structure": "One Sn lies on a 4-fold site of Ga, with 4 N at 2.02 to 2.07 Å. One Sn lies on a 4-fold site of Ga, with 4 N at 2.03 to 2.06 Å. Those two atoms are 3.31 Å apart.", "energy_eV": {"HSE06": -4489.4}, "of_which_Kumagai_Oba_correction_eV": 0.98, "nearest_atoms": ["Sn -0.83 0.48 -1.35", "Sn 0.83 -0.48 1.35", "N -2.49 -0.51 -1.95", "N -0.80 2.41 -1.95", "N 0.80 -0.46 3.38", "N 2.46 0.51 0.65", "N 0.79 -2.38 0.65", "N 0.87 -0.50 -1.92", "N -0.87 0.50 0.72"]}, {"method": "HSE06", "charge": 1, "stable_for_fermi_levels_eV": [3.06, 3.19], "net_spin_μB": 1, "structure": "One Sn lies on a 4-fold site of Ga, with 4 N at 2.06 to 2.09 Å. One Sn lies on a 4-fold site of Ga, with 4 N at 2.06 to 2.09 Å. Those two atoms are 3.06 Å apart. Its largest moments, in μB, are 0.17 on N, 0.13 on Sn and 0.13 on Sn.", "energy_eV": {"HSE06": -4486.338}, "of_which_Kumagai_Oba_correction_eV": 0.332, "nearest_atoms": ["Sn -0.76 1.32 0.00", "Sn 0.76 -1.32 0.00", "N 2.45 -2.31 -0.66", "N -0.77 3.28 -0.66", "N -0.87 -2.37 -0.72", "N -2.49 0.44 -0.72", "N 0.84 -1.38 2.07", "N -0.77 1.42 2.07", "N 1.01 0.58 -0.81"]}, {"method": "HSE06", "charge": 0, "stable_for_fermi_levels_eV": null, "net_spin_μB": 0, "structure": "One Sn lies on a 4-fold site of Ga, with 4 N at 2.11 to 2.14 Å. One Sn lies on a 4-fold site of Ga, with 4 N at 2.10 to 2.14 Å. Those two atoms are 2.79 Å apart.", "energy_eV": {"HSE06": -4483.146}, "of_which_Kumagai_Oba_correction_eV": 0}], "search": {"charges_tried": [-2, -1, 0, 1, 2, 3, 4], "r2SCAN_relaxations_in_the_small_cell": 296, "r2SCAN_relaxations_in_the_main_cell": 28, "HSE06_relaxations": 5}, "host_crystal": {"lattice": "relaxed in r²SCAN", "primitive_cell_Å": ["3.1830 0.0000 0.0000", "-1.5915 2.7566 0.0000", "0.0000 0.0000 5.1833"], "atoms_Å": ["Ga 0.0000 1.8377 0.0001", "Ga 1.5915 0.9189 2.5917", "N 0.0000 1.8377 1.9530", "N 1.5915 0.9189 4.5447"], "static_permittivity_in_r2SCAN_xx_yy_zz": [9.6, 9.6, 10.6], "supercells": {"small": {"atoms": 72, "nearest_image_Å": 9.9}, "main": {"atoms": 156, "nearest_image_Å": 12.6, "matrix": [[3, -1, 1], [-2, -3, 2], [1, -2, -2]], "k_point": [0.23, 0.27, 0.25]}, "large": {"atoms": 312, "nearest_image_Å": 16.4}}}, "run_times": ["search of many r²SCAN relaxations, four at a time, in the small cell, 9 runs (72 atoms): 412 to 1,034 s each on 16 vCPUs (AMD EPYC).", "r²SCAN relaxation, in the main cell, 33 runs: 35 to 363 s each on 8 vCPUs (AMD EPYC).", "HSE06 band edges, in the primitive cell (4 atoms): 11 s on 32 vCPUs (AMD EPYC).", "r²SCAN band edges, in the primitive cell, 2 runs (4 atoms): 6 to 9 s each on 32 vCPUs (AMD EPYC).", "HSE06 relaxation, in the main cell, 6 runs: 6 to 15 s each on one H100.", "r²SCAN relaxation, in the large cell: 58 s on 32 vCPUs (AMD EPYC).", "r²SCAN relaxation, in the large cell, 3 runs: 5 to 11 s each on one H100."]}